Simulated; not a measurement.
{"formula": "Zr3VF15", "space_group": "R-3c", "property": "Bader charges", "method": {"name": "r²SCAN+U (U = 1 eV on V), with Bader's analysis of the density", "program": "our DFT code", "known_error": "In our tests on over 100 crystals, our DFT code's and VASP's mean charges of an element differed by 0.01 e in the median, and by about 0.3 e at most, in perchlorates, where our DFT code's match a calculation with all the electrons."}, "notes": ["A Bader charge is not an oxidation state: in a salt it's usually smaller, and in an alloy it also counts how the atoms share the space.", "Our own script averages the atoms' charges, and gives any maximum of the density on a bond between two like atoms of a non-metal or metalloid to those atoms.", "The remaining notes are on the crystal's structure and ground state.", "In our tests on five chlorides and bromides, the gap in r²SCAN with a U was up to 1.5 eV too narrow. We have tested no fluoride, whose gap may be several eV too narrow.", "r²SCAN+U can choose the wrong magnetic order, or give one to a crystal that really has none."], "caution": "The crystal's structure or ground state is in some doubt; see the notes after the results.", "values": {"mean_charges_e": {"Zr": 2.95, "V": 2.18, "F": -0.73}, "mean_basin_volumes_Å3": {"Zr": 9.2, "V": 7.9, "F": 12.8}}, "structure": {"cell": {"a": 11.954, "c": 11.057}, "sites": [["Zr", "18e", 0.4318, 0, 0.25], ["V", "6a", 0, 0, 0.25], ["F", "18e", 0.7074, 0, 0.25], ["F", "36f", 0.0583, 0.4812, 0.6227], ["F", "36f", 0.0736, 0.1556, 0.1488]], "relaxed_in": "r²SCAN+U (U = 1 eV on V)", "starting_structure": "a guess, made by putting other elements into another crystal's structure, and relaxing or resizing it with learned potentials"}, "ground_state": {"method": "r²SCAN+U", "program": "our DFT code", "energy_above_hull_meV_per_atom": 2, "magnetic_order": "ferromagnetic", "kind_of_order_is_decided_in_this_method": false}, "notes_on_the_results": {"notes": ["The remaining notes are on the crystal's structure and ground state.", "The magnetic order is undecided, since the lowest states are too close to rank with confidence."]}, "run_times": {"this_property": ["Our DFT code, r²SCAN+U single point with Bader charges (38 atoms, 100 k-points, spin-polarised): 52 s on 16 vCPUs (AMD EPYC)."]}}